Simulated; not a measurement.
{"formula": "InVI4", "space_group": "C2/m", "property": "Bader charges", "method": {"name": "r²SCAN+U+rVV10 (U = 1 eV on V), with Bader's analysis of the density", "program": "our DFT code", "known_error": "In our tests on over 100 crystals, our DFT code's and VASP's mean charges of an element differed by 0.01 e in the median, and by about 0.3 e at most, in perchlorates, where our DFT code's match a calculation with all the electrons."}, "notes": ["A Bader charge is not an oxidation state: in a salt it's usually smaller, and in an alloy it also counts how the atoms share the space.", "Our own script averages the atoms' charges, and gives any maximum of the density on a bond between two like atoms of a non-metal or metalloid to those atoms.", "Electrons between the atoms, as in an electride, count as an atom's unless the density has a maximum there.", "The values leave out spin–orbit coupling.", "The remaining notes are on the crystal's structure and ground state.", "r²SCAN+U+rVV10 can choose the wrong magnetic order, or give one to a crystal that really has none."], "caution": "The crystal's structure or ground state is in some doubt; see the notes after the results.", "structure": {"cell": {"a": 13.762, "b": 4.169, "c": 7.576, "beta": 101}, "sites": [["In", "2a", 0, 0, 0], ["V", "2d", 0, 0.5, 0.5], ["I", "4i", 0.1196, 0, 0.3912], ["I", "4i", 0.372, 0, 0.1566]], "relaxed_in": "r²SCAN+U+rVV10 (U = 1 eV on V)", "starting_structure": "a calculated one from the Alexandria database"}, "values": {"mean_charges_e": {"In": 0.87, "V": 1.24, "I": -0.53}, "mean_basin_volumes_Å3": {"In": 22.7, "V": 13.4, "I": 44.1}}, "ground_state": {"method": "r²SCAN+U+rVV10", "program": "our DFT code", "energy_above_hull_meV_per_atom": 52, "magnetic_order": "ferromagnetic", "kind_of_order_is_decided_in_this_method": false}, "notes_on_the_results": {"notes": ["The remaining notes are on the crystal's structure and ground state.", "The magnetic order is undecided, since the lowest states are too close to rank with confidence.", "The crystal comes out as a metal with its U, which suits insulators: a U favours moments, and an order of charges or orbitals that would open a gap can be missed."]}, "run_times": {"this_property": ["Our DFT code, r²SCAN+U+rVV10 single point with Bader charges (6 atoms, 432 k-points, spin-polarised): 47 s on 16 vCPUs (Intel Xeon)."]}}